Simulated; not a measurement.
{"formula": "Sc2Hf", "space_group": "C2/m", "property": "relaxed structure and formation energy", "method": {"name": "r²SCAN", "program": "dft", "known_error": "On alloys and other crystals with few anions or none in our tests, it missed measured formation enthalpies by 0.05 eV per atom and volumes by 1.5% on average. Its competing phases and elements may have used any of our builds. Put on one zero, their energies agreed within 0.13 meV per atom in nine of ten, but about one magnetic run in fifty ended in another state."}, "notes": ["A learned potential took the relaxation's first steps, and DFT finished it. No distortion of lower symmetry was looked for, except any that an order of spins or orbitals brings, so the crystal may be unstable against one.", "The values with spin–orbit coupling rest on a further run, with no atom moved and the spins started along c. All the others leave it out.", "The hull is built from a list of measured and predicted phases of these elements, in the same method. Most of those were relaxed by a learned potential and then loosely by DFT, which in a few left the potential's cell as it was.", "In our tests the cohesive energies of 22 transition metals missed by 0.4 eV per atom on average, and a compound carries its elements' errors in proportion.", "The states at the Fermi level are averaged over about 0.1 eV.", "A label such as Sc1 counts that element's sites, in the structure's order.", "The formation energy is relative to hcp Sc (ferromagnetic in r²SCAN, unlike the real metal; the moments lower that metal by about 40 meV per Sc atom) and hcp Hf.", "Our list of phases has no other structure of this formula, so none was compared."], "caution": "Some of these results are doubtful; see the notes after them.", "values": {"formation_energy_eV_per_atom": 0.018, "energy_above_hull_meV_per_atom": 20, "cohesive_energy_eV_per_atom": 4.79, "band_gap_eV": 0.0, "states_at_fermi_level_per_eV_per_atom": 0.75, "unenhanced_sommerfeld_coefficient_mJ_per_K2_per_mol_of_atoms": 1.78, "density_g_per_cm3": 6.25, "volume_Å3_per_atom": 23.75, "magnetic_order": "ferromagnetic", "kind_of_order_is_decided_in_this_method": false, "net_moment_μB_per_formula_unit": 0.6, "formation_energy_with_spin_orbit_eV_per_atom": 0.015, "band_gap_with_spin_orbit_eV": 0.0, "states_at_fermi_level_with_spin_orbit_per_eV_per_atom": 0.78, "dimensions_of_bonding": 3, "is_polar": false, "nearest_neighbours_Å": {"Hf–Hf": 3.06, "Sc–Sc": 3.07, "Sc–Hf": 3.11}, "neighbours": {"Sc1": "8 Sc at 3.07 to 3.34 Å and 4 Hf (2 at 3.19 and 2 at 3.24 Å) [anticuboctahedron]", "Sc2": "5 Hf (2 at 3.11, 2 at 3.24 and 1 at 3.32 Å) and 7 Sc (3 at 3.22, 2 at 3.26 and 2 at 3.31 Å) [anticuboctahedron]", "Hf": "3 Hf (1 at 3.06 and 2 at 3.26 Å) and 9 Sc at 3.11 to 3.32 Å [anticuboctahedron]"}, "lowest_mixture_of_other_formulas": [{"formula": "Sc", "share_of_atoms": 0.6}, {"formula": "ScHf5", "space_group": "P-62m", "share_of_atoms": 0.4, "formation_energy_eV_per_atom": -0.006, "structure_is_from": "the Materials Project"}], "energy_above_that_mixture_meV_per_atom": 20}, "structure": {"cell": {"a": 11.831, "b": 3.259, "c": 7.603, "beta": 103.51}, "sites": [["Sc", "4i", 0.1327, 0, 0.03], ["Sc", "4i", 0.1909, 0, 0.6373], ["Hf", "4i", 0.4775, 0, 0.6904]], "relaxed_in": "r²SCAN", "before_relaxation": {"source": "a guess, made by putting other elements into another crystal's structure, and relaxing or resizing it with learned potentials", "space_group": "C2/m", "cell": {"a": 11.826, "b": 3.27, "c": 7.626, "beta": 103.09}, "sites": [["Sc", "4i", 0.1331, 0, 0.0304], ["Sc", "4i", 0.1917, 0, 0.6388], ["Hf", "4i", 0.4752, 0, 0.6918]]}}, "notes_on_the_results": {"notes": ["The relaxed crystal is itself among the listed phases, one built by analogy with a form of Sc₂Zr.", "The magnetic order is undecided, since the lowest states are too close to rank with confidence. DFT often gives a metal weak moments that the real one lacks, so this one's may not be real."]}, "run_times": {"relaxation_and_ground_state": ["The learned potential PET-MAD, first guess at the structure, which DFT may not use (6 atoms): 16 s on 4 vCPUs (AMD EPYC).", "r²SCAN single point, 11 runs (6 atoms): from 13 s (240 k-points, light settings) to 45 s (240 k-points, spin-polarised, light settings) on 4 vCPUs (AMD EPYC), summing to 4.8 min.", "r²SCAN single point, 24 runs (spin-polarised): from 14 s to 69 s (both of those: 12 atoms, 120 k-points, light settings) on 16 vCPUs (AMD EPYC), summing to 13 min.", "r²SCAN relaxation, 2 runs (spin-polarised, 5 steps): 24 s (6 atoms, 288 k-points) and 84 s (12 atoms, 384 k-points) on 16 vCPUs (AMD EPYC).", "r²SCAN single point with band energies (6 atoms, 768 k-points, bands at 447 k-points, spin-polarised): 40 s on 16 vCPUs (AMD EPYC).", "r²SCAN single point with density of states (6 atoms, 144 k-points, 1,152-point k-mesh for the density of states, spin-polarised): 19 s on 16 vCPUs (AMD EPYC).", "r²SCAN+SOC single point with density of states (6 atoms, 144 k-points, 1,152-point k-mesh for the density of states): 51 s on 16 vCPUs (AMD EPYC).", "Together these used 4.9 vCPU-hours."]}}